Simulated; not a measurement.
{"formula": "Cs2Sn(IO3)6", "space_group": "R-3", "property": "electronic permittivity and Born charges", "method": {"name": "HSE06 perturbation theory, with the ions held, on the structure from r²SCAN", "program": "dft", "known_error": "In our tests of HSE06 on 19 crystals without moments, the electronic permittivity was typically 2% from the measured one, and at worst 35% too low."}, "notes": ["The indices and the reflectance, at normal incidence, hold well below the gap and above the vibrations, and the polarisability is by Clausius and Mossotti's relation. A single permittivity is a mean over directions, and the single index and the reflectance follow from the mean electronic permittivity. The principal indices are listed lowest first, and the birefringence is their spread.", "Tensors have x along a and y in the plane of a and b, and a Born tensor is that of the atom at its site's listed position, with a row for each direction of the field. An element's sites are numbered in the structure's order.", "The structure's stability wasn't tested in HSE06.", "The values leave out spin–orbit coupling.", "The remaining notes are on the crystal's structure and ground state.", "The gap in r²SCAN is typically 20 to 30% too narrow, by our tests."], "structure": {"cell": {"a": 11.768, "c": 11.804}, "sites": [["Cs", "6c", 0, 0, 0.3385], ["Sn", "3a", 0, 0, 0], ["I", "18f", 0.0227, 0.4065, 0.7766], ["O", "18f", 0.0348, 0.5738, 0.3598], ["O", "18f", 0.0557, 0.1544, 0.1094], ["O", "18f", 0.0594, 0.5375, 0.13]], "relaxed_in": "r²SCAN", "starting_structure": "a calculated one from the Materials Cloud three-dimensional crystals database, as copied in the data set Massive Atomic Diversity"}, "values": {"electronic_permittivity": 3.43, "refractive_index": 1.85, "principal_refractive_indices": [1.844, 1.844, 1.871], "birefringence": 0.027, "reflectance_below_the_gap": 0.089, "electronic_polarisability_Å3_per_formula_unit": 50.5, "electronic_permittivity_tensor": [[3.4, 0, 0], [0, 3.4, 0], [0, 0, 3.5]], "born_charges_e": [{"site": "Cs", "mean": 1.43, "tensor": [[1.48, 0, 0], [0, 1.48, 0], [0, 0, 1.33]]}, {"site": "Sn", "mean": 5.06, "tensor": [[5.53, -0.36, 0], [0.36, 5.53, 0], [0, 0, 4.12]]}, {"site": "I", "mean": 3.81, "tensor": [[3.56, 1.14, -0.07], [0.84, 3.76, 0.13], [-0.02, -0.72, 4.12]]}, {"site": "O1", "mean": -1.58, "tensor": [[-1.05, 0.04, -0.28], [-0.15, -1.18, -0.53], [-0.61, 0.23, -2.53]]}, {"site": "O2", "mean": -1.9, "tensor": [[-1.27, 0.43, 0.16], [1.11, -3.13, -0.53], [0.29, -0.42, -1.3]]}, {"site": "O3", "mean": -1.65, "tensor": [[-1.88, 0.81, 0.62], [0.5, -1.64, -0.3], [0.83, -0.49, -1.43]]}]}, "ground_state": {"method": "r²SCAN", "program": "dft", "energy_above_hull_meV_per_atom": 0, "magnetic_order": "none"}, "run_times": {"this_property": ["HSE06 single point (27 atoms, 2×2×2 k-mesh): 31 s on 16 vCPUs (Intel Xeon).", "HSE06 DFPT permittivity and Born charges with their ground state (27 atoms, 2×2×2 k-mesh, further k-points of its own for the field's response): 2.9 min on 16 vCPUs (Intel Xeon).", "Together these used 55 vCPU-minutes."]}}